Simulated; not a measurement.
{"formula": "FeSbSe", "space_group": "P2_1/c", "property": "point defect", "of": {"defect": "I on Se's site"}, "method": {"name": "r²SCAN supercell at one k-point, searched from several starting structures in PBEsol, corrected for its size, and set against HSE06's band edges", "program": "VASP 6.6.1, with our DFT code for the band edges and the permittivity, and pydefect 0.10.1 for the correction", "known_error": "Twenty donors' levels were 0.15 eV from measured ones on average, but the seven deeper than 0.1 eV were 0.4 off and the worst 1.4; formation energies were 0.5 eV off for Schottky and Frenkel pairs, nearly all in halides, and a like calculation of neutral oxygen vacancies was 0.8 eV off."}, "notes": ["Charges from +1 to −1 were calculated, in a supercell of 72 atoms whose images lie 11.5 Å apart. There, at one mean-value k-point, away from Γ, VASP relaxed nine defect structures with PBEsol, and then, with r²SCAN, the best at each charge that the defect held. A relaxation stops, often at its first step in the second functional, once it is predicted to gain under 4 meV more in the first or 8 meV in the second, and that gain is counted. One that runs out of steps may have up to 50 meV left. The size correction (after Kumagai and Oba) uses a static permittivity of 34 to 36 by axis.", "Only the nearest neighbours are listed, so longer bonds may be left out. HSE06 may make the gap of a non-magnetic compound of Fe far too wide, as it does pyrite's by over 1 eV, so levels may lie nearer one edge or both than is given. The edges' error also passes into the formation energies of charged states, and of those with a shallow or localised carrier."], "caution": "Some of these results are doubtful; see the notes after them.", "values": {"host_band_gap_eV": 1.17, "stable_charges": [1, 0], "transition_levels": [{"charges": "+1/0", "above_valence_band_eV": 0.75, "below_conduction_band_eV": 0.42}], "formation_energy_with_fermi_level_at_valence_band_top_eV": {"+1": 1.3, "0": 2.05, "-1": 3.24}, "formation_energy_with_fermi_level_in_mid_gap_eV": 1.89, "growth_for_these_energies": {"favours_the_defect": "most", "chemical_potentials_from_elements_at_0_K_eV": {"I": -1.06, "Se": -0.82}, "in_equilibrium_with": ["the phases into which the crystal would decompose, in its place", "elemental Fe", "I₂ gas at 1000 K and 1 bar", "elemental Sb"]}, "unpaired_electrons": {"+1": 0, "0": 1}, "capture_of_a_carrier": {"charge_before": 0, "captures": "hole", "zero_phonon_line_eV": 0.75, "relaxation_energy_eV": 0.13, "mean_phonon_energy_meV": 30, "huang_rhys_factor": 4.2, "classical_barrier_to_nonradiative_capture_eV": 0.77, "emission_peak_if_radiative_eV": 0.62, "emission_width_at_300_K_eV": 0.2}}, "structure": {"cell": {"a": 6.205, "b": 6.099, "c": 6.211, "beta": 113.35}, "sites": [["Fe", "4e", 0.2096, 0.0089, 0.202], ["Sb", "4e", 0.3569, 0.638, 0.1248], ["Se", "4e", 0.1461, 0.1376, 0.8278]], "relaxed_in": "r²SCAN", "starting_structure": "a calculated one from the Materials Project"}, "ground_state": {"method": "r²SCAN", "program": "our DFT code", "energy_above_hull_meV_per_atom": 137, "magnetic_order": "none"}, "notes_on_the_results": {"notes": ["Aligned by the mean electrostatic potential, HSE06's valence-band top lies 0.43 eV below r²SCAN's, and its conduction-band bottom 0.04 eV above r²SCAN's, whose gap is 0.70 eV with the supercell's settings. These values leave out spin–orbit coupling, which hardly changes the ground state's gap. Unless it is said below, a deep level stays put while those edges move, so its depth changes by that edge's shift.", "No negative state was found to be stable in the gap (though the crossing (0/−1) lies only 0.02 eV inside the conduction band).", "At a charge of +1, it has 3 Fe at 2.42 to 2.45 Å and 1 Sb at 2.89 Å, where Se had 3 Fe at 2.32 to 2.38 Å and 1 Sb at 2.73 Å. At a charge of 0, with one unpaired electron and 51% of the atoms' spin on two Fe, it has 3 Fe at 2.46 Å and 1 Sb at 2.88 Å, where Se had 3 Fe at 2.32 to 2.38 Å and 1 Sb at 2.73 Å.", "These energies put the crystal 137 meV per atom above its competing phases of other formulas, so it is taken as level with them, which narrows the chemical potentials' range or fixes them.", "At a charge of 0 the defect can capture a hole from the valence-band top, which frees 0.75 eV. The atoms then move, by 1.3 amu^½ Å in mass-weighted distance, and give 0.13 eV to phonons, so the emission peaks at 0.62 eV. By the forces that set off that motion, the phonons' mean energy is 30 meV, and so the Huang–Rhys factor is 4.2. That makes the band 0.14 eV wide at half its height in the cold, and 0.20 eV at 300 K. The two states' parabolas cross 0.77 eV up, which is the classical barrier to capture without light. Any error in HSE06's gap passes into these energies. Stiff modes rule the phonons' mean energy, so the Huang–Rhys factor is a lower bound. In our tests in GaN, this method's emission peaks were 0.15 to 0.9 eV too low.", "I₂ is taken as no richer than at 1000 K and 1 bar, and all else is at 0 K. No growth is in equilibrium with so unstable a crystal. Its own atoms' chemical potentials are on average 0.14 eV higher than those that are used, and one element's may be several times that, which would shift the formation energies, but not the levels.", "The remaining notes are on the crystal's structure and ground state.", "Without spin–orbit coupling, a narrow gap in r²SCAN of a compound of Sb, Te, Hg or Tl can be too wide as well as too narrow."]}, "run_times": {"this_property": ["Our DFT code, r²SCAN single point (12 atoms, 48 k-points): 12 s on 4 vCPUs (AMD EPYC).", "Our DFT code, HSE06 single point with band energies (12 atoms, 72 k-points, bands at 8 k-points): 4.6 min on 16 vCPUs (AMD EPYC).", "Our DFT code, HSE06 single point (12 atoms, 72 k-points): 1.9 min on 16 vCPUs (AMD EPYC).", "Our DFT code, r²SCAN single point with band energies (12 atoms, 96 k-points, bands at 4 k-points): 15 s on 4 vCPUs (AMD EPYC).", "Our DFT code, r²SCAN DFPT Γ-point phonons, permittivity and Born charges with their ground state (12 atoms, 180 k-points, further k-points of its own for the field's response): 4.6 min on 16 vCPUs (Intel Xeon).", "pydefect, finite-size charge corrections, 10 runs: 2 to 3 s each on 4 vCPUs, summing to 26 s.", "Its runs, timed or not, include those on the perfect crystal, and any on an element, but not those behind its hull of competing phases."]}}